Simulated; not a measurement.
{"formula": "ZrTi2Ni4As4", "space_group": "Pm", "property": "Bader charges", "method": {"name": "r²SCAN, with Bader's analysis of the density", "program": "our DFT code", "known_error": "In our tests on over 100 crystals, our DFT code's and VASP's mean charges of an element differed by 0.01 e in the median, and by about 0.3 e at most, in perchlorates, where our DFT code's match a calculation with all the electrons."}, "notes": ["Sites are numbered by element in the order of the structure's list, and are given only where an element's atoms differ by 0.05 e or more.", "A Bader charge is not an oxidation state: in a salt it's usually smaller, and in an alloy it also counts how the atoms share the space.", "Our own script averages the atoms' charges, and gives any maximum of the density on a bond between two like atoms of a non-metal or metalloid to those atoms.", "Electrons between the atoms, as in an electride, count as an atom's unless the density has a maximum there."], "values": {"mean_charges_e": {"Zr": 1.62, "Ti": 1.44, "Ni": -0.17, "As": -0.95}, "charges_of_unlike_sites_e": {"Ti1": 1.41, "Ti2": 1.47, "Ni1": -0.18, "Ni2": -0.08, "Ni3": -0.19, "Ni4": -0.23, "As1": -0.85, "As2": -0.78, "As3": -1.0, "As4": -1.17}, "mean_basin_volumes_Å3": {"Zr": 13.5, "Ti": 10.3, "Ni": 12.8, "As": 20.3}}, "structure": {"cell": {"a": 6.33, "b": 3.722, "c": 7.055, "beta": 89.98}, "sites": [["Zr", "1a", 0, 0, 0], ["Ti", "1a", 0.4918, 0, 0.1438], ["Ti", "1b", 0.5422, 0.5, 0.5128], ["Ni", "1a", 0.406, 0, 0.7644], ["Ni", "1a", 0.8845, 0, 0.3797], ["Ni", "1b", 0.1712, 0.5, 0.2693], ["Ni", "1b", 0.6604, 0.5, 0.8834], ["As", "1a", 0.2581, 0, 0.4558], ["As", "1a", 0.7767, 0, 0.691], ["As", "1b", 0.2913, 0.5, 0.9369], ["As", "1b", 0.7759, 0.5, 0.2067]], "relaxed_in": "r²SCAN", "starting_structure": "a calculated one from the Open Quantum Materials Database"}, "ground_state": {"method": "r²SCAN", "program": "our DFT code", "energy_above_hull_meV_per_atom": 29, "magnetic_order": "none"}, "run_times": {"this_property": ["Our DFT code, r²SCAN single point with Bader charges (11 atoms, 512 k-points): 47 s on 16 vCPUs (Intel Xeon)."]}}